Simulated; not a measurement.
{"formula": "C17H14FIO2S", "space_group": "P-1", "property": "orbital make-up of the electronic states", "method": {"name": "r²SCAN+rVV10, with Löwdin's projections of the states", "program": "our DFT code", "known_error": "In our tests on 61 crystals, our DFT code and VASP agreed within 0.05 eV on a centre and 1 point on a share nine times in ten, but another choice of orbitals often changes a share by 10 to 60% of itself, and typically moves a centre by 0.1 eV, or by 0.3 for an early metal's d and 0.7 for a metal's p."}, "notes": ["Our DFT code projects the states on free atoms' orbitals, made orthogonal by Löwdin's method, and our own script averages over energy, so counts and shares are approximate.", "A shell's centre is the mean energy of the middle 80% of its filled states, over all its element's atoms, and its marks are the means around their 10% and 90% points. Its count includes its share of the bonds, so a formally empty shell has one too.", "What a shell has below the lowest energy that is counted, as in the 2s bands of N, O and F, is left out, so its count can be short.", "Energies are from the valence-band top, and states are counted down to −12 eV. A shell may have gaps between its marks, so its centre is a mean and needn't be a level. Weight in a distant band can pull a mark far out, and the centre too.", "The shares of the highest filled and the lowest empty state are means over any states that are degenerate with them. Those within 0.3 eV can differ, since a flatter band nearby can outweigh that state.", "The rest of the states lies in shells that aren't named, such as most elements' outer s, or in no orbital, as between the atoms.", "These states are calculated without spin–orbit coupling, which would split I 5p.", "The remaining notes are on the crystal's structure and ground state.", "In a crystal of molecules, the gap in r²SCAN+rVV10 was typically 35 to 45% narrower than by G₀W₀ in our tests."], "structure": {"cell": {"a": 7.256, "b": 10.214, "c": 10.844, "alpha": 75.82, "beta": 87.45, "gamma": 74.1}, "sites": [["C", "2i", 0.0134, 0.2166, 0.3177], ["C", "2i", 0.0105, 0.768, 0.1767], ["C", "2i", 0.0201, 0.6975, 0.5984], ["C", "2i", 0.0416, 0.0876, 0.7966], ["C", "2i", 0.0567, 0.7258, 0.8063], ["C", "2i", 0.127, 0.5587, 0.6319], ["C", "2i", 0.1637, 0.5853, 0.8446], ["C", "2i", 0.2009, 0.5034, 0.7548], ["C", "2i", 0.2357, 0.5215, 0.9739], ["C", "2i", 0.2588, 0.5702, 0.0786], ["C", "2i", 0.3381, 0.4491, 0.1804], ["C", "2i", 0.3595, 0.3344, 0.1273], ["C", "2i", 0.393, 0.425, 0.3077], ["C", "2i", 0.435, 0.1951, 0.1902], ["C", "2i", 0.445, 0.0799, 0.1258], ["C", "2i", 0.4681, 0.2862, 0.3729], ["C", "2i", 0.4911, 0.1733, 0.3166], ["H", "2i", 0.0252, 0.7906, 0.8741], ["H", "2i", 0.0425, 0.6839, 0.2636], ["H", "2i", 0.0827, 0.005, 0.884], ["H", "2i", 0.0788, 0.9275, 0.2498], ["H", "2i", 0.1002, 0.2478, 0.8789], ["H", "2i", 0.0977, 0.1085, 0.3487], ["H", "2i", 0.162, 0.0767, 0.7326], ["H", "2i", 0.1551, 0.4961, 0.5621], ["H", "2i", 0.2925, 0.3971, 0.7813], ["H", "2i", 0.3015, 0.0683, 0.1136], ["H", "2i", 0.381, 0.5106, 0.3525], ["H", "2i", 0.4499, 0.9332, 0.628], ["H", "2i", 0.4692, 0.021, 0.8193], ["H", "2i", 0.4972, 0.8965, 0.9693], ["O", "2i", 0.2938, 0.3779, 0.004], ["O", "2i", 0.382, 0.7536, 0.1633], ["S", "2i", 0.2249, 0.7468, 0.0818], ["I", "2i", 0.4529, 0.7547, 0.4338], ["F", "2i", 0.0539, 0.2487, 0.5208]], "relaxed_in": "r²SCAN+rVV10", "starting_structure": "a measured one from the Crystallography Open Database"}, "values": {"filled_shells": {"C 2p": {"electrons_per_atom": 2.8, "centre_eV": -5.09, "lower_mark_eV": -9.4, "upper_mark_eV": -1.3}, "H 1s": {"electrons_per_atom": 0.7, "centre_eV": -5.65, "lower_mark_eV": -9.9, "upper_mark_eV": -3.4}, "O 2p": {"electrons_per_atom": 4.4, "centre_eV": -4.25, "lower_mark_eV": -8.2, "upper_mark_eV": -0.9}, "S 3p": {"electrons_per_atom": 2.7, "centre_eV": -5.16, "lower_mark_eV": -8.7, "upper_mark_eV": -1.0}, "I 5p": {"electrons_per_atom": 4.9, "centre_eV": -1.68, "lower_mark_eV": -4.3, "upper_mark_eV": -0.5}, "F 2p": {"electrons_per_atom": 5.2, "centre_eV": -6.27, "lower_mark_eV": -9.5, "upper_mark_eV": -3.5}}, "shares_within_0.3_eV_of_the_valence_band_top_percent": {"C 2p": 77, "I 5p": 10, "O 2p": 5, "S 3p": 3, "F 2p": 2, "H 1s": 1, "the rest": 2}, "shares_within_0.3_eV_of_the_conduction_band_bottom_percent": {"C 2p": 85, "O 2p": 6, "S 3p": 2, "F 2p": 2, "H 1s": 1, "the rest": 5}, "shares_of_the_highest_filled_state_percent": {"C 2p": 73, "I 5p": 20, "O 2p": 3, "F 2p": 1, "S 3p": 1, "the rest": 1}, "shares_of_the_lowest_empty_state_percent": {"C 2p": 83, "O 2p": 6, "S 3p": 2, "H 1s": 2, "F 2p": 1, "I 5p": 1, "the rest": 5}}, "ground_state": {"method": "r²SCAN+rVV10", "program": "our DFT code", "energy_above_hull_meV_per_atom": 224, "magnetic_order": "none"}, "notes_on_the_results": {"notes": ["The remaining notes are on the crystal's structure and ground state.", "Its volume ends 5% smaller than in the measured structure from which it began. The calculation leaves out thermal and zero-point expansion."]}, "run_times": {"this_property": ["Our DFT code, r²SCAN+rVV10 single point with density of states (72 atoms, 36 k-points, 288-point k-mesh for the density of states): 4.2 min on 16 vCPUs (Intel Xeon)."]}}